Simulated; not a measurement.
{"property": "core-level binding energies and their shifts (XPS)", "surface": "α-cristobalite SiO₂(101) with 2.4 OSiMe₃ and 2.4 OH per nm²", "species": "Htfac (trifluoroacetylacetone (enol)), after a reaction on the surface. It has become C6H8F3O2 (with CH3 from the slab, bonded to the surface's Si). Within the adsorbate 1 O–H bond opened and 1 O–H bond formed. Within the slab 1 Si–C bond opened.", "structure_from": "r²SCAN+rVV10 in our DFT code relaxed it, after a search with a learned potential. That search was for the whole adsorbate and met this product on the way, so other products may lie lower, and the barrier to it wasn't calculated. In that functional it lies at -1.55 eV from the clean slab and the free adsorbate.", "series": ["Core levels of the products of the adsorption of the β-diketones on α-cristobalite SiO₂(101) with 2.4 OSiMe₃ and 2.4 OH per nm², changing the end groups", "Core levels of the products of the adsorption of Htfac on the metals, nitrides and oxides that meet in selective deposition, changing the surface"], "slab": "The slab was cut from the bulk crystal, with two sheets of tetrahedra. Its lowest layers are held at the bulk's places, and their cut bonds are capped with H. Its top was annealed with the learned potential PET-MAD-S 1.6, and r²SCAN+rVV10 then chose among several forms. SiMe₃ took the place of H in half of the silanols. Here its cell has 66 O, 36 Si, 53 H, 17 C and 3 F in all, on 1.63 nm², which makes 0.61 of the added species per nm². The groups are crowded, and this is one of several ways to place them.", "definition": "A binding energy is the energy that takes one electron out of that atom's core shell, with the other electrons relaxed and the nuclei held, as in the main line of an X-ray photoelectron spectrum (XPS). It counts from the clean face's vacuum level, with the substrate's own lines held where they are on the clean face, as spectra are aligned in practice. A measured spectrum counts from the sample's Fermi level, and so lies several eV lower, so it's the distances between the lines here, the substrate's included, that compare with one. A shift is this line less the other, so that a positive one is a higher binding energy. Its initial-state part is the change in the depth of the shell's Kohn–Sham level without a hole, and its final-state part is the rest, which is negative where the hole is better screened. Satellites, multiplets and vibrations are left out.", "method": "Plane-wave PAW DFT in VASP 6.6.1, in r²SCAN, HSE06 and PBEsol, all on that one structure, with a cutoff of 450 eV, real-space projectors, Gaussian smearing of 0.05 eV, the Γ point, and the Coulomb kernel cut off across the vacuum. The PAW files are O, Si_GW, H, C and F. Each energy is the difference of two self-consistent total energies, with and without the hole (ΔSCF). The hole is spherical and has no spin, and the rest of the core is frozen. The runs have no spin. The electron leaves the slab. Our own classical correction turns the thin slab, with a hole in every cell, into a thick solid with one hole. It treats the hole as a charge in a layered dielectric (after Komsa and Pasquarello, Phys. Rev. Lett. 110, 095505, 2013), whose permittivity is the slab's own answer to a field in r²SCAN. With a hole the bands' fillings are held, with few or no empty bands, so VASP's warnings of too few bands and of their order are expected. The energy is minimised until a step gains under 3 meV, or for at most 16 steps (twice, if those still gain over 30), in PBEsol from the ground state's orbitals, and then in each other functional from the last one's. That aims at the state which grows out of the ground state, though where the hole pulls an empty level down, electrons can drift into it. Charges are Bader's, from critic2, and count the hole's own. They're only a rough guide to a shift, since a hole makes its atom's basin swell, and the border between two atoms of one element moves easily. So a species' gain of Bader electrons overstates what the hole draws from the slab, most of all where its atom is bonded to the surface. A bond here is a distance within about 0.4 Å of the sum of two covalent radii.", "scale": "The calculation gives only differences, so each functional is made to match one measured line of each element, which no shift depends on: O 1s at 539.9 eV in H2O gas (as given by Ozaki et al., 2016); C 1s at 290.84 eV in CH4 gas (as given by Wang and Chong, 2025); F 1s at 694.31 eV in HF gas (as given by Beach, 1985); Si 2p3/2 at 107.1 eV in SiH4 gas (our estimate from the 107.3 eV that Ozaki et al., 2016 give for Si 2p, which we take for the doublet's centre).", "known_errors": "Our lab check was on OH, water and small molecules on oxides, half of them on TiO₂. r²SCAN missed 14 measured shifts between two lines of one element in one sample by 0.30 eV on average, or 11% of their mean size (HSE06 by 0.31 eV and PBEsol by 0.29 eV), and by 1.1 at most, and had the right sign in 14 of the 14 of 0.2 eV or more. It missed 4 distances between lines of unlike elements by 0.34 eV on average, or 0.16% (HSE06 by 0.26 eV and PBEsol by 0.53 eV), and by 0.5 at most. That met our own marks. It had no case like this one, with such a species on this sort of substrate, so these values' errors may be larger. On the molecules by which we chose the PAW files, r²SCAN's shifts differed on average from those of all-electron PySCF, whose whole core relaxes, by 0.03 eV for O (2%; 8 molecules; 0.05 eV in the final-state part alone), 0.05 eV for C (1%; 10 molecules; 0.03 eV in the final-state part alone), 0.03 eV for F (3%; 8 molecules; 0.01 eV in the final-state part alone) and 0.18 eV for Si (7%; 6 molecules; 0.11 eV in the final-state part alone). In tests on a few insulators and semiconductors, a line moved by 0.03 eV on average and 0.16 at most with the holes twice as far apart, at the same coverage (21 holes, in PBEsol); by 0.03 eV on average and 0.10 at most with a thicker slab (9 holes, in PBEsol); by 0.01 eV on average and 0.08 at most with a finer k-mesh (15 holes, in PBEsol); by 0.03 eV on average and 0.13 at most with a cutoff of 600 eV and exact projectors (9 holes, in r²SCAN). Between our thin slabs of one compound, the distance of the substrate's own lines from each other varies by up to about 0.4 eV (0.7 in SrTiO₃). No shift of a surface species from a free molecule was checked against measurements, and such a one also has the error of the face's vacuum level. The lines are for this coverage, and include the field of the species in the other cells. In three PBEsol tests outside metals, a quarter of the coverage moved a line by 0.14 to 0.37 eV, or 14 to 27% of the species' change to the vacuum level. A line also depends on its structure: bonds 0.02 Å shorter moved one molecule's Hf 4f by 0.22 eV.", "substrate": {"about": "Its own lines are of a hole on one atom near the clean slab's middle, which is only 7 Å under its outermost atoms, moved by their initial-state shifts to the mean of that element's atoms there.", "binding_energy_eV": {"Si 2p3/2": {"r²SCAN": 107.84, "HSE06": 107.87, "PBEsol": 107.58}, "O 1s": {"r²SCAN": 537.27, "HSE06": 537.23, "PBEsol": 537.22}}, "electronic_permittivity_in_the_slab's_middle_in_r²SCAN": 2.2, "change_of_the_vacuum_level_from_the_clean_face's_in_r²SCAN_eV": 0.3}, "lines": [{"line": "O 1s", "atom": "O1", "which_is": "O in C5H5F3O2, bonded to C, and to Si of the surface", "atoms_like_it_with_itself": 1, "bond_lengths_ang": {"C": [1.44], "surface Si": [1.66]}, "hydrogen_bonds": ["accepted from O, 2.05 Å from the H"], "height_over_the_clean_face's_outermost_heavy_atom_ang": -0.5, "binding_energy_eV": {"r²SCAN": 537.02, "HSE06": 537.01, "PBEsol": 537.06}, "shifts": [{"from": "the substrate's own line", "eV": {"r²SCAN": -0.25, "HSE06": -0.22, "PBEsol": -0.16}, "initial-state_part_in_r²SCAN_eV": 0.08, "final-state_part_in_r²SCAN_eV": -0.33}, {"from": "free Htfac's O bonded to C", "eV": {"HSE06": -1.0, "PBEsol": -1.04}, "initial-state_part_in_r²SCAN_eV": -0.43, "final-state_part_in_r²SCAN_eV": -0.58}], "in_r²SCAN": {"bader_charge_without_and_with_the_hole_e": [-1.38, -0.79], "species'_gain_of_bader_electrons_with_the_hole": 0.29, "correction_for_the_hole's_images_already_included_eV": 2.28}}, {"line": "C 1s", "atom": "C2", "which_is": "C in C5H5F3O2, bonded to O and 2 C, and to C of the surface", "atoms_like_it_with_itself": 1, "bond_lengths_ang": {"O": [1.44], "C": [1.5, 1.54], "surface C": [1.52]}, "height_over_the_clean_face's_outermost_heavy_atom_ang": -0.1, "binding_energy_eV": {"r²SCAN": 292.06, "HSE06": 292.2, "PBEsol": 292.03}, "shifts": [{"from": "free Htfac's C bonded to O and 2 C (the one at 293.65 eV in r²SCAN, 1.24, 1.41 and 1.54 Å from its heavy neighbours)", "eV": {"r²SCAN": -1.59, "HSE06": -1.69, "PBEsol": -1.54}, "initial-state_part_in_r²SCAN_eV": -0.77, "final-state_part_in_r²SCAN_eV": -0.82}], "in_r²SCAN": {"bader_charge_without_and_with_the_hole_e": [0.53, -0.51], "species'_gain_of_bader_electrons_with_the_hole": 0.58, "correction_for_the_hole's_images_already_included_eV": 2.32}}, {"line": "F 1s", "atom": "F3", "which_is": "F in C5H5F3O2, bonded to C", "atoms_like_it_with_itself": 3, "bond_lengths_ang": {"C": [1.35]}, "height_over_the_clean_face's_outermost_heavy_atom_ang": 1.6, "binding_energy_eV": {"r²SCAN": 692.63, "HSE06": 692.63, "PBEsol": 692.58}, "shifts": [{"from": "free Htfac's F bonded to C", "eV": {"r²SCAN": -1.33, "HSE06": -1.38, "PBEsol": -1.37}, "initial-state_part_in_r²SCAN_eV": -0.57, "final-state_part_in_r²SCAN_eV": -0.76}], "in_r²SCAN": {"bader_charge_without_and_with_the_hole_e": [-0.67, 0.06], "species'_gain_of_bader_electrons_with_the_hole": 0.18, "range_of_the_like_atoms'_initial-state_shifts_from_this_one_eV": [-0.07, 0.02], "correction_for_the_hole's_images_already_included_eV": 2.4}}, {"line": "O 1s", "atom": "O4", "which_is": "O in C5H5F3O2, bonded to H and C", "atoms_like_it_with_itself": 1, "bond_lengths_ang": {"H": [0.97], "C": [1.35]}, "hydrogen_bonds": ["donated to O, 2.05 Å from the H"], "height_over_the_clean_face's_outermost_heavy_atom_ang": 2.1, "binding_energy_eV": {"r²SCAN": 538.15, "HSE06": 538.12, "PBEsol": 538.1}, "shifts": [{"from": "the substrate's own line", "eV": {"r²SCAN": 0.88, "HSE06": 0.89, "PBEsol": 0.88}, "initial-state_part_in_r²SCAN_eV": 0.56, "final-state_part_in_r²SCAN_eV": 0.32}, {"from": "free Htfac's O bonded to H and C", "eV": {"r²SCAN": -1.44, "HSE06": -1.46, "PBEsol": -1.49}, "initial-state_part_in_r²SCAN_eV": -0.99, "final-state_part_in_r²SCAN_eV": -0.45}], "in_r²SCAN": {"bader_charge_without_and_with_the_hole_e": [-1.2, -0.71], "species'_gain_of_bader_electrons_with_the_hole": 0.15, "correction_for_the_hole's_images_already_included_eV": 2.44}}, {"line": "C 1s", "atom": "C5", "which_is": "C in C5H5F3O2, bonded to 3 F and C", "atoms_like_it_with_itself": 1, "bond_lengths_ang": {"F": [1.34, 1.35, 1.35], "C": [1.54]}, "height_over_the_clean_face's_outermost_heavy_atom_ang": 0.5, "binding_energy_eV": {"r²SCAN": 296.68, "HSE06": 296.93, "PBEsol": 296.49}, "shifts": [{"from": "free Htfac's C bonded to 3 F and C", "eV": {"r²SCAN": -1.54, "HSE06": -1.57, "PBEsol": -1.54}, "initial-state_part_in_r²SCAN_eV": -0.7, "final-state_part_in_r²SCAN_eV": -0.84}], "in_r²SCAN": {"bader_charge_without_and_with_the_hole_e": [1.82, 0.9], "species'_gain_of_bader_electrons_with_the_hole": 0.21, "correction_for_the_hole's_images_already_included_eV": 2.36}}, {"line": "C 1s", "atom": "C6", "which_is": "C in C5H5F3O2, bonded to 2 C and O", "atoms_like_it_with_itself": 1, "bond_lengths_ang": {"C": [1.34, 1.49], "O": [1.35]}, "height_over_the_clean_face's_outermost_heavy_atom_ang": 1.9, "binding_energy_eV": {"r²SCAN": 291.35, "HSE06": 291.45, "PBEsol": 291.33}, "shifts": [{"from": "free Htfac's C bonded to O and 2 C (the one at 293.65 eV in r²SCAN, 1.31, 1.38 and 1.48 Å from its heavy neighbours)", "eV": {"r²SCAN": -2.3, "HSE06": -2.36, "PBEsol": -2.29}, "initial-state_part_in_r²SCAN_eV": -1.62, "final-state_part_in_r²SCAN_eV": -0.68}], "in_r²SCAN": {"bader_charge_without_and_with_the_hole_e": [0.55, -0.6], "species'_gain_of_bader_electrons_with_the_hole": 0.18, "correction_for_the_hole's_images_already_included_eV": 2.43}}, {"line": "C 1s", "atom": "C7", "which_is": "C in C5H5F3O2, bonded to H and 2 C", "atoms_like_it_with_itself": 1, "bond_lengths_ang": {"H": [1.08], "C": [1.34, 1.5]}, "height_over_the_clean_face's_outermost_heavy_atom_ang": 0.9, "binding_energy_eV": {"r²SCAN": 288.98, "HSE06": 289.04, "PBEsol": 289.04}, "shifts": [{"from": "free Htfac's C bonded to H and 2 C", "eV": {"r²SCAN": -1.95, "HSE06": -1.91, "PBEsol": -1.95}, "initial-state_part_in_r²SCAN_eV": -1.11, "final-state_part_in_r²SCAN_eV": -0.84}], "in_r²SCAN": {"bader_charge_without_and_with_the_hole_e": [-0.08, -1.22], "species'_gain_of_bader_electrons_with_the_hole": 0.19, "correction_for_the_hole's_images_already_included_eV": 2.42}}, {"line": "C 1s", "atom": "C8", "which_is": "C in C5H5F3O2, bonded to 3 H and C", "atoms_like_it_with_itself": 1, "bond_lengths_ang": {"H": [1.09, 1.09, 1.09], "C": [1.49]}, "height_over_the_clean_face's_outermost_heavy_atom_ang": 2.8, "binding_energy_eV": {"r²SCAN": 290.16, "HSE06": 290.18, "PBEsol": 290.11}, "shifts": [{"from": "free Htfac's C bonded to 3 H and C", "eV": {"r²SCAN": -1.55, "HSE06": -1.57, "PBEsol": -1.58}, "initial-state_part_in_r²SCAN_eV": -0.99, "final-state_part_in_r²SCAN_eV": -0.56}], "in_r²SCAN": {"bader_charge_without_and_with_the_hole_e": [0.0, -1.15], "species'_gain_of_bader_electrons_with_the_hole": 0.11, "correction_for_the_hole's_images_already_included_eV": 2.55}}, {"line": "Si 2p3/2", "atom": "Si9", "which_is": "surface Si bonded to O and 2 C, and to O of the species", "atoms_like_it_with_itself": 1, "bond_lengths_ang": {"O": [1.65], "C": [1.84, 1.85], "species O": [1.66]}, "height_over_the_clean_face's_outermost_heavy_atom_ang": -1.2, "binding_energy_eV": {"r²SCAN": 106.47, "HSE06": 106.5, "PBEsol": 106.35}, "shifts": [{"from": "the substrate's own line", "eV": {"r²SCAN": -1.37, "HSE06": -1.37, "PBEsol": -1.24}, "initial-state_part_in_r²SCAN_eV": -1.12, "final-state_part_in_r²SCAN_eV": -0.25}], "in_r²SCAN": {"bader_charge_without_and_with_the_hole_e": [3.0, 2.58], "correction_for_the_hole's_images_already_included_eV": 2.23}}, {"line": "C 1s", "atom": "C10", "which_is": "surface C bonded to 3 H, and to C of the species", "atoms_like_it_with_itself": 1, "bond_lengths_ang": {"H": [1.09, 1.09, 1.09], "species C": [1.52]}, "height_over_the_clean_face's_outermost_heavy_atom_ang": -1.3, "binding_energy_eV": {"r²SCAN": 289.36, "HSE06": 289.4, "PBEsol": 289.31}, "in_r²SCAN": {"bader_charge_without_and_with_the_hole_e": [-0.01, -1.11], "correction_for_the_hole's_images_already_included_eV": 2.24}}], "agreement_of_the_functionals": {"shifts_whose_sign_they_agree_on": 11, "shifts_whose_sign_they_disagree_on": 0, "their_mean_span": "0.06 eV, or 5% of the shifts' mean size"}, "clean_face's_top_atoms'_binding_energies_in_r²SCAN_eV": ["C bonded to 3 H and Si, 0.0 Å deep: 289.00", "Si bonded to O and 3 C, 1.4 Å deep: 105.70", "O bonded to H and Si, 3.3 Å deep: 537.76", "Si bonded to 4 O, 4.9 Å deep: 107.86", "O bonded to 2 Si, 2.7 Å deep: 536.72", "C bonded to 3 H and Si, 0.8 Å deep: 288.84", "C bonded to 3 H and Si, 1.9 Å deep: 288.60", "Si bonded to 4 O, 4.3 Å deep: 107.73"], "structure": {"about": "In Å, with z along the outward normal. The atoms with lines are numbered, and the rest of the species and the slab's nearest atoms follow.", "cell_ang": [[12.857, 0.0, 0.0], [-2.052, 12.692, 0.0], [0.0, 0.0, 25.0]], "atoms": ["O1 0.00 0.00 0.00", "C2 -1.08 -0.87 0.37", "F3 0.39 -1.70 2.07", "O4 -0.38 1.04 2.58", "C5 -0.36 -2.07 1.01", "C6 -1.64 0.62 2.35", "C7 -2.00 -0.24 1.39", "C8 -2.60 1.27 3.28", "Si9 -0.02 1.48 -0.75", "C10 -1.86 -1.36 -0.84", "F -1.25 -2.99 1.45", "F 0.47 -2.69 0.15", "H -2.32 1.05 4.32", "H -2.56 2.35 3.16", "H -3.62 0.92 3.11", "H -3.05 -0.50 1.31", "H 0.22 0.59 1.96", "H -1.21 -1.90 -1.52", "H -2.31 -0.52 -1.36", "H -2.66 -2.04 -0.53", "O 0.39 1.23 -2.33", "C -1.67 2.30 -0.65", "C 1.32 2.47 0.05", "H -1.80 2.73 0.35", "H -1.74 3.10 -1.38", "H 0.99 2.87 1.01", "H 2.21 1.86 0.23", "H 1.62 3.31 -0.58", "H -2.49 1.61 -0.83", "H -1.31 -4.49 -0.60", "H 2.44 -0.87 0.20", "H 0.50 -1.33 -2.74", "O 0.65 -2.27 -2.89", "Si 0.64 1.82 -3.81", "H -3.44 -4.99 0.41", "H 3.57 -2.12 0.69", "H -4.24 -3.42 0.32", "H -3.73 4.12 0.70", "H -6.15 0.03 0.20", "H 1.11 -6.04 0.15", "H -0.75 -4.80 -2.23"]}, "run_times": ["the ground state of a slab in VASP, in PBEsol and then r²SCAN and then HSE06, with its answer to a field (175 atoms): 2,041 s on 16 vCPUs (AMD EPYC).", "a core hole of a slab in VASP, in PBEsol and then r²SCAN and then HSE06, 10 runs (175 atoms): 984 to 1,250 s each on 16 vCPUs (AMD EPYC, Intel Xeon)."]}